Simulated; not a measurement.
{"formula": "Bi2O2(TeO3)", "space_group": "Aem2", "property": "point defect", "of": {"defect": "Fe on Te's site"}, "method": {"name": "r²SCAN+rVV10 supercell at one k-point, searched from several starting structures in PBEsol, relaxed in VASP, given its energies by single points in our DFT code, corrected for its size, and set against HSE06's band edges", "program": "VASP 6.6.1 for the supercells' structures, with our DFT code for their energies, our DFT code for the band edges and the permittivity, and pydefect 0.10.1 for the correction", "known_error": "Twenty-nine levels of Ti to Cu, nearly all in tetrahedral semiconductors, were 0.2 eV from measured ones on average, but both in gaps of over 3.5 eV were 0.8 too high; formation energies were 0.5 eV off for Schottky and Frenkel pairs, nearly all in halides, and a like calculation of neutral oxygen vacancies was 0.8 eV off. All those tests but the oxygen vacancies' had VASP's energies for the supercells, and not our DFT code's. The cells weren't relaxed again in our DFT code, which would usually change the energies only slightly. A capture's relaxation and emission peak are more sensitive to that."}, "notes": ["Charges from +2 to −4 were calculated, in a supercell of 96 atoms whose images lie 11.5 Å apart. There, at one mean-value k-point, away from Γ, VASP relaxed 34 defect structures with PBEsol, and then, with r²SCAN+rVV10, the best at each charge that the defect held. A relaxation stops, often at its first step in the second functional, once it is predicted to gain under 4 meV more in the first or 8 meV in the second, and that gain is counted. One that runs out of steps may have up to 50 meV left. The size correction (after Kumagai and Oba) uses a static permittivity of 17 to 51 by axis.", "Where Fe has a partly filled d or f shell, its levels are less sure, since r²SCAN misplaces such a shell.", "Only the nearest neighbours are listed, so longer bonds may be left out. In such a compound of Bi, HSE06's gap may be too wide as well as too narrow, and the levels' depths err with it. The edges' error also passes into the formation energies of charged states, and of those with a shallow or localised carrier.", "The remaining notes are on the crystal's structure and ground state.", "Without spin–orbit coupling, a wide gap in r²SCAN+rVV10 of an oxide of Bi is typically within about 10% of the measured edge of absorption."], "values": {"host_band_gap_eV": 3.14, "stable_charges": [2, 0, -1, -2], "transition_levels": [{"charges": "+2/0", "above_valence_band_eV": 1.33, "below_conduction_band_eV": 1.81}, {"charges": "0/-1", "above_valence_band_eV": 1.6, "below_conduction_band_eV": 1.54}, {"charges": "-1/-2", "above_valence_band_eV": 2.15, "below_conduction_band_eV": 0.99}], "formation_energy_with_fermi_level_at_valence_band_top_eV": {"+2": -0.41, "+1": 1.67, "0": 2.25, "-1": 3.85, "-2": 6.0}, "formation_energy_with_fermi_level_in_mid_gap_eV": 2.25, "growth_for_these_energies": {"favours_the_defect": "most", "chemical_potentials_from_elements_at_0_K_eV": {"Fe": -1.73, "Te": -0.4}, "in_equilibrium_with": ["solid Bi₆Te₂O₁₅", "solid Bi₂O₃ from the Materials Project", "solid BiFeO₃ from the Materials Project"]}, "unpaired_electrons": {"+2": 2, "0": 2, "-1": 5, "-2": 4}, "capture_of_a_carrier": {"charge_before": -2, "captures": "hole", "zero_phonon_line_eV": 2.15, "relaxation_energy_eV": 0.78, "mean_phonon_energy_meV": 52, "huang_rhys_factor": null, "classical_barrier_to_nonradiative_capture_eV": 0.6, "emission_peak_if_radiative_eV": 1.37, "emission_width_at_300_K_eV": 0.54}}, "structure": {"cell": {"a": 11.542, "b": 16.442, "c": 5.497}, "sites": [["Bi", "4c", 0.1208, 0.25, 0], ["Bi", "4c", 0.3763, 0.25, 0.4822], ["Bi", "8d", 0.1088, 0.085, 0.4682], ["Te", "8d", 0.3685, 0.0797, 0.9602], ["O", "4a", 0, 0, 0.2671], ["O", "4c", 0.2095, 0.25, 0.3492], ["O", "8d", 0.0186, 0.1606, 0.1884], ["O", "8d", 0.2349, 0.0454, 0.1216], ["O", "8d", 0.2965, 0.1593, 0.7682], ["O", "8d", 0.4336, 0.1449, 0.2061]], "relaxed_in": "r²SCAN+rVV10", "starting_structure": "a measured one from the Crystallography Open Database"}, "ground_state": {"method": "r²SCAN+rVV10", "program": "our DFT code", "energy_above_hull_meV_per_atom": 0, "magnetic_order": "none"}, "notes_on_the_results": {"notes": ["Aligned by the mean electrostatic potential, HSE06's valence-band top lies 0.45 eV below r²SCAN+rVV10's, and its conduction-band bottom 0.23 eV above r²SCAN+rVV10's, whose gap is 2.47 eV with the supercell's settings. These values leave out spin–orbit coupling, which narrows the ground state's gap by 0.07 eV. Unless it is said below, a deep level stays put while those edges move, so its depth changes by that edge's shift.", "The formation energies and levels are from single points in our DFT code with r²SCAN+rVV10, at the same k-point, on the structures that VASP relaxed: the perfect cell's and the defect's at charges of +2, +1, 0, −1 and −2. The elements' energies are our DFT code's too, as the chemical potentials are. The structures, the spins, the orbitals that decide which states count and the relaxation that follows a capture are VASP's. So are r²SCAN's own gap and band edges above, and the energy by which the perfect crystal traps a carrier, which therefore compares only roughly with the energies here. Any other structure's energy is VASP's, plus the two codes' difference at the nearest of those charges.", "The level (+2/0) takes more than one electron at once (negative U), and there the charge +1 lies 0.75 eV higher.", "At a charge of −2, with four unpaired electrons and 88% of the atoms' spin on one Fe, it has 3 O at 1.86 Å, where Te had 3 O at 1.87 Å, and lies 0.7 Å off the site. At a charge of −1, with five unpaired electrons and 83% of the atoms' spin on one Fe, it has 3 O at 1.80 to 1.83 Å, where Te had 3 O at 1.87 Å, and lies 0.5 Å off the site. At a charge of 0, with two unpaired electrons and 91% of the atoms' spin on one Fe, it has 3 O at 1.66 Å, where Te had 3 O at 1.87 Å, and lies 0.7 Å off the site. At a charge of +2, with two unpaired electrons and 69% of the atoms' spin on one Fe, it has 4 O at 1.64 to 1.71 Å, where Te had 3 O at 1.87 Å, and lies 1.1 Å off the site, and one O atom has moved 1.2 Å towards the defect's site.", "At a charge of −2 the defect can capture a hole from the valence-band top, which frees 2.15 eV. The atoms then move, by 4.7 amu^½ Å in mass-weighted distance, and give 0.78 eV to phonons, so the emission peaks at 1.37 eV. Of that relaxation, 0.25 eV is the correction for the cell's size, mostly for the ions' polarisation beyond it. The motion and its forces are only those within the cell. By the forces that set off that motion, the phonons' mean energy is 52 meV, and so the Huang–Rhys factor is 15. That makes the band 0.47 eV wide at half its height in the cold, and 0.54 eV at 300 K. The two states' parabolas cross 0.60 eV up, which is the classical barrier to capture without light. Any error in HSE06's gap passes into these energies. Stiff modes rule the phonons' mean energy, and far softer ones the atoms' motion, so that Huang–Rhys factor can't be trusted. This isn't the light of a transition within Fe's own d or f shells, which wasn't calculated. The hole is taken from its band's edge, though by this method it first traps itself in this crystal, by perhaps 0.29 eV, which would lower the zero-phonon line by as much. In our tests in GaN, this method's emission peaks were 0.15 to 0.9 eV too low.", "O₂ is taken as no richer than at 1000 K and 1 bar, and all else is at 0 K. With the Fermi level less than 0.21 eV above the valence-band top, or less than 0.14 eV below the conduction-band bottom, its energy is below zero, so it would form until it had pushed the Fermi level back."]}, "run_times": {"this_property": ["Our DFT code, r²SCAN single point (32 atoms, 24 k-points): 40 s on 4 vCPUs (Intel Xeon 6975P-C).", "Our DFT code, r²SCAN single point (32 atoms, 96 k-points): 19 s on 16 vCPUs (AMD EPYC).", "Our DFT code, r²SCAN single point with band energies, 3 runs (32 atoms): from 35 s (48 k-points, bands at 4 k-points) to 1.9 min (24 k-points, bands at 28 k-points) on 4 vCPUs, summing to 3.4 min.", "Our DFT code, HSE06 single point with band energies (32 atoms, 24 k-points, bands at 1 k-point): 2.4 min on 32 vCPUs (AMD EPYC).", "Our DFT code, r²SCAN DFPT Γ-point phonons, permittivity and Born charges with their ground state (32 atoms, 45 k-points, further k-points of its own for the field's response): 11 s on one H100 GPU.", "Our DFT code, r²SCAN DFPT Γ-point phonons with their ground state (32 atoms, 120 k-points): 6.2 min on 16 vCPUs (AMD EPYC).", "pydefect, finite-size charge corrections, 41 runs: 2 to 4 s each on 4 vCPUs, summing to 1.9 min.", "Our DFT code, r²SCAN+rVV10 single point, 6 runs (96 atoms, 1 k-point): from 54 s to 5.7 min (spin-polarised, charged cell) on 4 vCPUs (Intel Xeon), summing to 18 min.", "Our DFT code, r²SCAN+rVV10 single point with band energies (32 atoms, 48 k-points, bands at 4 k-points): 88 s on 4 vCPUs (Intel Xeon).", "Its runs, timed or not, include those on the perfect crystal, and any on an element, but not those behind its hull of competing phases."]}}